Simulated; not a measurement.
{"formula": "Y2Ir3CuSi4", "space_group": "P-4m2", "property": "orbital make-up of the electronic states", "method": {"name": "r²SCAN, with Löwdin's projections of the states", "program": "our DFT code", "known_error": "In our tests on 61 crystals, our DFT code and VASP agreed within 0.05 eV on a centre and 1 point on a share nine times in ten, but another choice of orbitals often changes a share by 10 to 60% of itself, and typically moves a centre by 0.1 eV, or by 0.3 for an early metal's d and 0.7 for a metal's p."}, "notes": ["Our DFT code projects the states on free atoms' orbitals, made orthogonal by Löwdin's method, and our own script averages over energy, so counts and shares are approximate.", "A shell's centre is the mean energy of the middle 80% of its filled states, over all its element's atoms, and its marks are the means around their 10% and 90% points. Its count includes its share of the bonds, so a formally empty shell has one too.", "Energies are from the Fermi level, and states are counted down to −12 eV, or −17 for Y 4d and Si 3p. A shell may have gaps between its marks, so its centre is a mean and needn't be a level. Weight in a distant band can pull a mark far out, and the centre too.", "Densities of states are of both spins, and are converged to about 5%, except beside narrow peaks and in dips. Those at the Fermi level are averaged over about 0.1 eV, so beside a steep edge they take in its tail.", "The rest of the states lies in shells that aren't named, such as most elements' outer s, or in no orbital, as between the atoms. Most metals' empty p shells aren't projected on, so their neighbours' counts and shares take in part of that weight.", "The d shell of Y is wide enough to take in part of the neighbours' states, so its weight in the filled states and at the Fermi level can be too high.", "These states are calculated without spin–orbit coupling, which would split Ir 5d."], "values": {"filled_shells": {"Y 4d": {"electrons_per_atom": 2.1, "centre_eV": -2.87, "lower_mark_eV": -8.0, "upper_mark_eV": -0.3}, "Ir 5d": {"electrons_per_atom": 8.2, "centre_eV": -3.43, "lower_mark_eV": -5.9, "upper_mark_eV": -1.3}, "Cu 3d": {"electrons_per_atom": 9.7, "centre_eV": -3.68, "lower_mark_eV": -4.8, "upper_mark_eV": -2.5}, "Si 3p": {"electrons_per_atom": 2.9, "centre_eV": -4.08, "lower_mark_eV": -7.0, "upper_mark_eV": -0.7}}, "states_at_the_fermi_level_per_eV_per_atom": 0.44, "mean_states_per_eV_per_atom_in_ranges_from_the_fermi_level": {"−1.5 to 0 eV": 0.53, "−0.3 to 0 eV": 0.56, "0 to 0.3 eV": 0.37, "0 to 1.5 eV": 0.36}, "shares_at_the_fermi_level_percent": {"Si 3p": 29, "Ir 5d": 29, "Y 4d": 28, "Cu 3d": 3, "the rest": 11}, "states_at_the_fermi_level_per_eV_per_atom_of_its_element": {"Y 4d": 0.61, "Ir 5d": 0.42, "Cu 3d": 0.13, "Si 3p": 0.32}}, "structure": {"cell": {"a": 4.087, "c": 9.879}, "sites": [["Y", "2g", 0, 0.5, 0.253], ["Ir", "1a", 0, 0, 0], ["Ir", "2g", 0, 0.5, 0.6286], ["Cu", "1b", 0.5, 0.5, 0], ["Si", "1c", 0.5, 0.5, 0.5], ["Si", "1d", 0, 0, 0.5], ["Si", "2g", 0, 0.5, 0.868]], "relaxed_in": "r²SCAN", "starting_structure": "a calculated one from the Alexandria database"}, "ground_state": {"method": "r²SCAN", "program": "our DFT code", "energy_above_hull_meV_per_atom": 68, "magnetic_order": "none"}, "notes_on_the_results": {"notes": ["Within 1.5 eV of the Fermi level the density of states, per eV and atom and averaged over about 0.1 eV, is highest (0.68) at −0.30 eV. It stays above half of that from −1.68 to +0.83 eV, which reaches beyond those 1.5 eV. Within 1.5 eV of the Fermi level it is lowest (0.27) at +1.05 eV."]}, "run_times": {"this_property": ["Our DFT code, r²SCAN single point with density of states (10 atoms, 324 k-points, 1,792-point k-mesh for the density of states): 21 s on 16 vCPUs (AMD EPYC)."]}}